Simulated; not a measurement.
{"formula": "SbSBr", "space_group": "Pnma", "property": "Pockels effect", "method": {"name": "the symmetry of the structure as r²SCAN+rVV10 relaxed it, within 0.03 Å", "program": "dft", "known_error": "It is exact for that structure, but the relaxation can lose a weak distortion, and can't find one that the starting structure's symmetry forbids."}, "notes": ["The values leave out spin–orbit coupling.", "The remaining notes are on the crystal's structure and ground state.", "The gap in r²SCAN+rVV10 is typically 20 to 30% too narrow, by our tests."], "values": {"largest_r_pm_per_V": 0.0, "largest_n3r_pm_per_V": 0.0, "largest_n3r_over_the_permittivity_along_the_field_pm_per_V": 0.0}, "structure": {"cell": {"a": 8.332, "b": 3.948, "c": 9.774}, "sites": [["Sb", "4c", 0.1199, 0.25, 0.1331], ["S", "4c", 0.339, 0.25, 0.4531], ["Br", "4c", 0.013, 0.25, 0.6762]], "relaxed_in": "r²SCAN+rVV10", "starting_structure": "a calculated one from the Materials Project"}, "ground_state": {"method": "r²SCAN+rVV10", "program": "dft", "energy_above_hull_meV_per_atom": 0, "magnetic_order": "none"}, "notes_on_the_results": {"notes": ["It is zero, since the crystal has an inversion centre.", "The remaining notes are on the crystal's structure and ground state.", "The crystal's relaxation began in space group Pna2_1 with 12 atoms in the primitive cell, and ended within 0.03 Å of the higher symmetry of space group Pnma."]}}